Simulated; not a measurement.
{"formula": "C8H12CaN2O8", "space_group": "P2_1/c", "property": "orbital make-up of the electronic states", "method": {"name": "r²SCAN+rVV10, with Löwdin's projections of the states", "program": "our DFT code", "known_error": "In our tests on 61 crystals, our DFT code and VASP agreed within 0.05 eV on a centre and 1 point on a share nine times in ten, but another choice of orbitals often changes a share by 10 to 60% of itself, and typically moves a centre by 0.1 eV, or by 0.3 for an early metal's d and 0.7 for a metal's p."}, "notes": ["Our DFT code projects the states on free atoms' orbitals, made orthogonal by Löwdin's method, and our own script averages over energy, so counts and shares are approximate.", "A shell's centre is the mean energy of the middle 80% of its filled states, over all its element's atoms, and its marks are the means around their 10% and 90% points. Its count includes its share of the bonds, so a formally empty shell has one too.", "What a shell has below the lowest energy that is counted, as in the 2s bands of N, O and F, is left out, so its count can be short.", "Energies are from the valence-band top, and states are counted down to −12 eV. A shell may have gaps between its marks, so its centre is a mean and needn't be a level. Weight in a distant band can pull a mark far out, and the centre too.", "The shares of the highest filled and the lowest empty state are means over any states that are degenerate with them. Those within 0.3 eV can differ, since a flatter band nearby can outweigh that state.", "The rest of the states lies in shells that aren't named, such as most elements' outer s, or in no orbital, as between the atoms. Most metals' empty p shells aren't projected on, so their neighbours' counts and shares take in part of that weight.", "The empty d shell of Ca is projected on for the shares, and not for the counts.", "The d shell of Ca is wide enough to take in part of the neighbours' states, so its weight in the filled states can be too high.", "The remaining notes are on the crystal's structure and ground state.", "The gap in r²SCAN+rVV10 is typically 20 to 30% too narrow, by our tests."], "structure": {"cell": {"a": 7.469, "b": 5.566, "c": 14.359, "beta": 115.19}, "sites": [["Ca", "2a", 0, 0, 0], ["C", "4e", 0.2065, 0.0274, 0.2935], ["C", "4e", 0.2587, 0.2267, 0.2356], ["C", "4e", 0.3472, 0.1775, 0.4662], ["C", "4e", 0.4885, 0.6855, 0.9278], ["O", "4e", 0.1355, 0.2538, 0.142], ["O", "4e", 0.2259, 0.7021, 0.09], ["O", "4e", 0.2175, 0.1631, 0.9408], ["O", "4e", 0.4102, 0.15, 0.7797], ["N", "4e", 0.3475, 0.0104, 0.4004], ["H", "4e", 0.0584, 0.0611, 0.2878], ["H", "4e", 0.2039, 0.6435, 0.7556], ["H", "4e", 0.1952, 0.5443, 0.1104], ["H", "4e", 0.3636, 0.74, 0.1377], ["H", "4e", 0.4102, 0.6443, 0.4214], ["H", "4e", 0.447, 0.1943, 0.6276]], "relaxed_in": "r²SCAN+rVV10", "starting_structure": "a measured one from the Crystallography Open Database"}, "values": {"filled_shells": {"C 2p": {"electrons_per_atom": 2.3, "centre_eV": -5.55, "lower_mark_eV": -8.5, "upper_mark_eV": -2.4}, "O 2p": {"electrons_per_atom": 4.8, "centre_eV": -3.11, "lower_mark_eV": -7.1, "upper_mark_eV": -0.6}, "N 2p": {"electrons_per_atom": 3.1, "centre_eV": -4.68, "lower_mark_eV": -8.8, "upper_mark_eV": -0.3}, "H 1s": {"electrons_per_atom": 0.5, "centre_eV": -5.53, "lower_mark_eV": -7.8, "upper_mark_eV": -2.3}}, "shares_within_0.3_eV_of_the_valence_band_top_percent": {"O 2p": 48, "N 2p": 26, "C 2p": 15, "H 1s": 7, "the rest": 4}, "shares_within_0.3_eV_of_the_conduction_band_bottom_percent": {"C 2p": 52, "O 2p": 18, "N 2p": 16, "H 1s": 5, "Ca 3d": 3, "the rest": 7}, "shares_of_the_highest_filled_state_percent": {"O 2p": 41, "N 2p": 31, "C 2p": 16, "H 1s": 9, "the rest": 4}, "shares_of_the_lowest_empty_state_percent": {"C 2p": 52, "N 2p": 16, "O 2p": 16, "H 1s": 5, "Ca 3d": 4, "the rest": 7}}, "ground_state": {"method": "r²SCAN+rVV10", "program": "our DFT code", "energy_above_hull_meV_per_atom": 129, "magnetic_order": "none"}, "run_times": {"this_property": ["Our DFT code, r²SCAN+rVV10 single point with density of states, 2 runs (62 atoms, 60 k-points, 400-point k-mesh for the density of states): 1.7 min each on 16 vCPUs (AMD EPYC).", "Of these, the runs added for the analysis of the shells (methods run: r²SCAN+rVV10) used 27 vCPU-minutes.", "Of these, the runs added for the analysis of the band edges (methods run: r²SCAN+rVV10) used 27 vCPU-minutes.", "A calculation may also rest on runs that weren't added for it."]}}